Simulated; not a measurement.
{"material": "amorphous Hf₅₂Al₄₈ oxynitride with 46% N", "family": "amorphous high-κ oxides", "design": {"base": "Al", "second": "Hf", "second_percent": 52, "third": null, "third_percent": 0, "fourth": null, "fourth_percent": 0, "nitrogen": 46}, "nominal_atomic_percent": {"Al": 19.75, "Hf": 21.39, "N": 27.08, "O": 31.79}, "method": "One cell of this glass, which learned potentials quenched from the melt and DFT then relaxed. One cell's values scatter about the glass's. Springs kept the hot anions from pairing. So fast a quench leaves more disorder than a real glass has, and the composition may really crystallise or unmix. VASP then calculated the cells in r²SCAN+rVV10 at one k-point, without spin. A cell counts as relaxed if no force is over 0.15 eV/Å. A learned potential proposes how the ions follow a strain or a field, and directions in which it slides are pinned. That can leave one cell's modulus a fifth too high. The moduli are Voigt's averages, an upper bound. Neighbours are counted within 1.32 times the cation's usual distance to its three nearest anions, and their means are over the cations. The mean bond length averages each kind of bond's median. The formation energy is from the elements' crystals and molecules, whose runs had their own cutoff and k-meshes, with no correction. The electrons' responses are plain r²SCAN's. The spectrum is of independent electrons on a finer mesh, with the empty bands raised by HSE06's shift. Tauc's line is fitted where α is 30,000 to 200,000 per cm, and no gap is given where it ends well below the cells' lowest transitions. The index is at 633 nm, from ε∞ in a finite field, with that spectrum's dispersion.", "check_against_measurements": {"summary": "Against measurements on dense films and bulk glasses of oxides and oxynitrides, this method's mean error, and its root-mean-square error in a change, were: density 1% low and 5% (45 cases); Young's modulus 18% low and 21% (29 cases); index 1% high and 3% (34 cases); dielectric constant κ 3% low and 37% (76 cases); Tauc gap 13% low and 23% (31 cases, and 1 with no value). Over amorphous materials of all sorts, they were 1% high and 2% for 50 bond lengths, and 1% high and 13% for 53 coordination numbers. No formation energy or thermal conductivity was compared.", "properties": {"density": {"bar": "met", "least_change_taken_as_resolved": "12%"}, "Young's modulus": {"bar": "missed, with an error in a change of 21% (23% among films), against a bar of 11% and 64% for predicting no change", "least_change_taken_as_resolved": "26%"}, "refractive index": {"bar": "missed, with an error in a change of 4.1% among films, against a bar of 3.5% and 19% for predicting no change", "least_change_taken_as_resolved": "7%"}, "dielectric constant κ": {"bar": "missed, with an error in a change of 37% (45% among films), against a bar of 15% and 90% for predicting no change", "least_change_taken_as_resolved": "57%"}, "Tauc gap": {"bar": "missed, with an error in a change of 23%, against a bar of 9% and 39% for predicting no change", "least_change_taken_as_resolved": "26%"}, "mean bond length": {"bar": "missed, with an error in a change of 2.7% among films, against a bar of 2% and 22% for predicting no change", "least_change_taken_as_resolved": "4%"}, "mean coordination number": {"bar": "missed, with an error in a change of 13% (15% among films), against a bar of 10% and 69% for predicting no change", "least_change_taken_as_resolved": "17%"}}}, "atoms_in_the_cell": {"Al": 20, "Hf": 20, "N": 26, "O": 31}, "density_g_per_cm3": 6.853, "youngs_modulus_gpa": 167.751, "mean_coordination": 4.925, "mean_bond_length_angstrom": 1.998, "formation_energy_ev_per_atom": -2.523, "bulk_modulus_gpa": 136.57, "shear_modulus_gpa": 64.755, "failures": [], "structure_from_the_learned_potential": {"cubic_cell_side_angstrom": 10.649, "positions_angstrom": {"Al": [[10.031, 3.162, 4.755], [4.522, 5.21, 1.639], [4.185, 1.987, 6.137], [5.653, 1.484, 8.266], [3.957, 2.486, 0.239], [7.068, 8.629, 4.821], [0.716, 6.773, 8.172], [9.163, 10.107, 0.831], [3.947, 7.533, 8.35], [5.494, 2.439, 3.234], [10.647, 4.767, 2.479], [9.718, 4.448, 9.851], [9.105, 7.449, 10.043], [6.296, 7.806, 2.415], [7.239, 5.486, 0.865], [8.918, 7.376, 2.569], [4.744, 9.937, 5.993], [9.016, 8.654, 7.166], [3.797, 10.629, 9.05], [4.413, 7.055, 5.17]], "Hf": [[3.996, 7.92, 0.638], [0.434, 0.106, 3.505], [7.631, 3.191, 6.92], [0.794, 9.606, 8.67], [0.983, 1.239, 0.602], [2.166, 4.938, 10.356], [9.007, 1.307, 9.125], [10.422, 0.795, 6.372], [1.775, 7.121, 3.06], [9.681, 6.204, 5.409], [8.541, 2.408, 1.646], [3.717, 10.525, 2.936], [1.214, 3.704, 7.318], [4.381, 4.607, 7.183], [6.721, 4.956, 4.279], [6.08, 0.468, 0.915], [1.954, 8.495, 5.812], [2.376, 2.796, 4.104], [7.714, 0.88, 4.518], [7.268, 6.435, 7.763]], "N": [[9.391, 3.565, 3.095], [2.029, 0.846, 2.354], [7.569, 6.13, 2.672], [6.98, 1.354, 2.628], [10.587, 7.59, 6.672], [5.585, 6.625, 1.072], [5.513, 2.984, 7.21], [7.897, 0.512, 0.044], [0.077, 4.526, 5.814], [2.918, 3.374, 6.042], [8.881, 2.113, 5.793], [7.857, 5.097, 6.123], [9.929, 0.617, 1.998], [4.879, 1.232, 9.902], [5.303, 6.281, 8.04], [6.403, 10.247, 5.304], [0.745, 1.778, 4.737], [4.329, 0.493, 7.316], [5.289, 9.408, 1.702], [2.679, 6.869, 4.769], [9.614, 10.251, 7.842], [10.386, 6.515, 3.294], [4.174, 1.614, 4.295], [0.559, 5.079, 8.804], [7.898, 7.693, 6.092], [8.369, 5.799, 10.038]], "O": [[1.454, 10.238, 6.823], [2.164, 0.062, 9.736], [0.323, 2.01, 7.943], [2.958, 6.119, 1.632], [9.433, 10.395, 4.817], [0.112, 7.835, 9.49], [4.289, 8.254, 6.561], [5.071, 5.446, 5.379], [7.821, 8.693, 3.174], [7.343, 1.277, 8.017], [4.176, 4.208, 0.27], [7.266, 3.724, 0.914], [4.556, 1.736, 1.755], [5.157, 4.221, 2.942], [8.711, 3.403, 8.614], [4.282, 8.95, 9.432], [1.62, 4.298, 3.059], [2.734, 8.682, 2.042], [2.185, 2.759, 0.074], [0.266, 4.986, 0.717], [5.652, 7.681, 4.105], [2.17, 7.848, 7.865], [9.095, 8.311, 0.97], [8.175, 8.069, 8.667], [10.426, 10.51, 10.24], [3.101, 6.71, 9.835], [3.42, 9.72, 4.759], [2.923, 4.28, 8.514], [9.971, 2.587, 0.003], [6.659, 2.968, 4.64], [0.976, 8.874, 4.029]]}}, "structure_relaxed_by_dft": {"cubic_cell_side_angstrom": 10.639, "positions_angstrom": {"Al": [[10.017, 3.157, 4.761], [4.524, 5.197, 1.632], [4.177, 1.985, 6.128], [5.638, 1.486, 8.25], [3.947, 2.475, 0.244], [7.071, 8.626, 4.821], [0.717, 6.77, 8.173], [9.152, 10.104, 0.833], [3.943, 7.524, 8.35], [5.487, 2.421, 3.239], [10.62, 4.765, 2.476], [9.703, 4.448, 9.842], [9.089, 7.455, 10.028], [6.29, 7.793, 2.417], [7.222, 5.499, 0.85], [8.914, 7.384, 2.568], [4.739, 9.933, 5.984], [9.004, 8.659, 7.16], [3.791, 10.619, 9.042], [4.432, 7.042, 5.174]], "Hf": [[3.99, 7.903, 0.645], [0.439, 0.087, 3.502], [7.622, 3.183, 6.903], [0.794, 9.594, 8.678], [0.98, 1.241, 0.594], [2.164, 4.929, 10.352], [8.997, 1.311, 9.109], [10.434, 0.789, 6.368], [1.781, 7.091, 3.071], [9.666, 6.216, 5.401], [8.521, 2.419, 1.635], [3.725, 10.517, 2.933], [1.205, 3.701, 7.312], [4.356, 4.601, 7.138], [6.736, 4.926, 4.248], [6.073, 0.459, 0.903], [1.974, 8.483, 5.816], [2.372, 2.791, 4.079], [7.722, 0.868, 4.491], [7.268, 6.424, 7.767]], "N": [[9.353, 3.573, 3.108], [2.028, 0.849, 2.35], [7.555, 6.143, 2.669], [6.962, 1.359, 2.606], [10.572, 7.583, 6.681], [5.584, 6.613, 1.074], [5.498, 2.986, 7.193], [7.894, 0.525, 0.048], [0.057, 4.525, 5.822], [2.902, 3.362, 6.025], [8.878, 2.094, 5.794], [7.838, 5.096, 6.116], [9.915, 0.622, 2.009], [4.873, 1.233, 9.891], [5.302, 6.276, 8.014], [6.399, 10.251, 5.292], [0.74, 1.782, 4.721], [4.317, 0.496, 7.308], [5.291, 9.386, 1.702], [2.685, 6.835, 4.788], [9.61, 10.248, 7.846], [10.371, 6.502, 3.295], [4.168, 1.605, 4.294], [0.554, 5.076, 8.798], [7.905, 7.682, 6.084], [8.349, 5.803, 10.009]], "O": [[1.465, 10.221, 6.824], [2.163, 0.075, 9.739], [0.331, 2.002, 7.948], [2.969, 6.11, 1.634], [9.44, 10.369, 4.83], [0.11, 7.829, 9.491], [4.28, 8.253, 6.555], [5.085, 5.427, 5.338], [7.817, 8.697, 3.177], [7.33, 1.288, 8.02], [4.171, 4.194, 0.27], [7.263, 3.738, 0.894], [4.545, 1.714, 1.757], [5.176, 4.2, 2.927], [8.709, 3.409, 8.602], [4.269, 8.942, 9.431], [1.609, 4.299, 3.038], [2.73, 8.667, 2.05], [2.178, 2.76, 0.065], [0.248, 4.981, 0.715], [5.647, 7.7, 4.107], [2.174, 7.824, 7.858], [9.083, 8.31, 0.968], [8.157, 8.078, 8.657], [10.411, 10.503, 10.238], [3.105, 6.699, 9.831], [3.415, 9.718, 4.756], [2.912, 4.314, 8.487], [9.962, 2.591, 0.01], [6.666, 2.93, 4.65], [0.975, 8.835, 4.042]]}}, "run_times": ["melt and quench on the learned potential PET-MAD-S 1.6 (with VASP's single points, to correct its pressure), 6 runs (97 to 102 atoms): 4,042 to 6,202 s each on 4 vCPUs (AMD EPYC, Intel Xeon).", "r²SCAN+rVV10 relaxation in VASP, 6 runs (97 to 102 atoms): 295 to 486 s each on 16 vCPUs (AMD EPYC, Intel Xeon).", "r²SCAN response to a field in VASP, 4 runs (100 to 102 atoms): 1,163 to 2,025 s each on 16 vCPUs (AMD EPYC).", "r²SCAN+rVV10 force constants in VASP, 4 runs (100 to 102 atoms): 385 to 533 s each on 16 vCPUs (AMD EPYC, Intel Xeon).", "r²SCAN+rVV10 elastic constants in VASP, 6 runs (97 to 102 atoms): 864 to 1,781 s each on 16 vCPUs (AMD EPYC).", "HSE06 levels in VASP, 4 runs (100 to 102 atoms): 156 to 198 s each on 16 vCPUs (AMD EPYC, Intel Xeon).", "r²SCAN optical spectrum in VASP, 4 runs (100 to 102 atoms): 335 to 893 s each on 16 vCPUs (AMD EPYC, Intel Xeon)."]}